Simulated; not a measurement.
{"formula": "CdTe", "space_group": "F-43m", "property": "the elastic constants, and the bulk, shear and Young's moduli, in a hybrid", "method": {"name": "small strains in a hybrid, starting from the crystal as relaxed in HSEsol", "program": "dft", "run_in": "HSEsol", "as_run": ["The DFT code strained the relaxed crystal in HSEsol. Its stresses are corrected for a coarse k-mesh by runs of r²SCAN."], "in_general": "The crystal is strained slightly along each independent direction, in the hybrid that relaxed it and its own magnetic order. Each cell's atoms are relaxed on a coarse k-mesh, and r²SCAN's change of stress on a fine one corrects for that, except in a magnetic or correlated insulator, or where a strain nearly closes r²SCAN's gap. The moduli are Hill's means at 0 K. The DFT code relaxes the crystal and each strained cell's atoms, and gives the stresses. Our own scripts combine them and fit the constants."}, "notes": ["The DFT code strained the relaxed crystal in HSEsol. Its stresses are corrected for a coarse k-mesh by runs of r²SCAN."], "values": {"bulk_modulus_in_GPa": 44, "shear_modulus_in_GPa": 16, "Young's_modulus_in_GPa": 42}, "structure": {"cell": {"a": 6.477}, "sites": [["Cd", "4a", 0, 0, 0], ["Te", "4c", 0.25, 0.25, 0.25]], "relaxed_in": "HSEsol", "starting_structure": "a measured one from the Crystallography Open Database"}, "notes_on_the_results": {"notes": ["Elastic constants in GPa (atoms relaxed under strains of about 1%): C₁₁ = 56.8, C₁₂ = 37.8, C₄₄ = 21.8.", "A polycrystal, by Hill's mean: bulk modulus 44.1 GPa, shear modulus 15.6 GPa, Young's modulus 41.9 GPa, Poisson's ratio 0.34.", "Held at the hybrid's lattice and not its own, and with its atoms relaxed, r²SCAN gives a bulk modulus of 47.8 GPa and a shear modulus of 13.4 GPa."]}, "run_times": {"this_calculation": ["r²SCAN relaxation in a fixed cell for the elastic constants, 3 runs (2 atoms, 7×7×7 k-mesh): from 5 s (1 step) to 27 s (3 steps) on 4 vCPUs, summing to 53 s.", "HSEsol relaxation in a fixed cell for the elastic constants, 2 runs (2 atoms, 4×4×4 k-mesh, 3 steps): 33 to 34 s each on 16 vCPUs (AMD EPYC).", "r²SCAN single point for the elastic constants, 4 runs (2 atoms): from 3 s (4×4×4 k-mesh) to 3 s (7×7×7 k-mesh) on 4 vCPUs (AMD EPYC), summing to 12 s.", "Together these used 22 vCPU-minutes."]}}